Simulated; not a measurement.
{"formula": "C6H4MoN6O8Zn2", "space_group": "I-42m", "property": "spin–orbit splittings at the band edges", "method": {"name": "r²SCAN with spin–orbit coupling", "program": "dft", "known_error": "In our tests on 11 semiconductors with no atom heavier than tellurium, r²SCAN's split-off energies were typically 5% under the measured ones (in Carrier and Wei, arXiv:cond-mat/0403409), while its gaps are usually too narrow, and its spin splittings have had only one test against measurement (Sakano et al., arXiv:1205.3005)."}, "notes": ["The bands, and so the gap, were made self-consistent with spin–orbit coupling, with no atom moved.", "Coordinates of k are in the reciprocal axes of the conventional cell.", "The remaining notes are on the crystal's structure and ground state.", "The gap in r²SCAN+rVV10 is typically 20 to 30% too narrow, by our tests."], "caution": "The crystal's structure or ground state is in some doubt; see the notes after the results.", "values": {"r²SCAN_gap_without_the_coupling_eV": 2.76, "r²SCAN_gap_with_the_coupling_eV": 2.76, "valence_top_at": "zone-boundary point k = (1, 0, 0)", "conduction_bottom_at": "zone-boundary point k = (1, 0, 0)", "valence_spin_splitting_meV": 0, "valence_spin_splitting_coefficient_α_eV_Å": "under 0.05", "conduction_spin_splitting_meV": 0, "conduction_spin_splitting_coefficient_α_eV_Å": "under 0.05"}, "structure": {"cell": {"a": 13.577, "c": 9.349}, "sites": [["Zn", "8f", 0.3052, 0, 0], ["Mo", "4d", 0, 0.5, 0.25], ["C", "8i", 0.1655, 0.1655, 0.0029], ["C", "16j", 0.1621, 0.2345, 0.7986], ["O", "16j", 0.0424, 0.4017, 0.1433], ["O", "16j", 0.0744, 0.1881, 0.2034], ["N", "8i", 0.141, 0.141, 0.1456], ["N", "16j", 0.1188, 0.2357, 0.9294], ["H", "16j", 0.1392, 0.2842, 0.7149]], "relaxed_in": "r²SCAN+rVV10", "starting_structure": "a measured one from the Crystallography Open Database"}, "ground_state": {"method": "r²SCAN+rVV10", "program": "dft", "energy_above_hull_meV_per_atom": 407, "magnetic_order": "none"}, "notes_on_the_results": {"notes": ["Without the coupling, neither edge is a threefold level that lies clear of the other bands, so no split-off energy is given.", "Spins at the valence edge: the band's two branches lie within 1 meV of each other. Near the zone-boundary point k = (1, 0, 0) they have no splitting that is linear in k, or one with a coefficient under 0.05 eV Å.", "Spins at the conduction edge: the band's two branches lie within 1 meV of each other. Near the zone-boundary point k = (1, 0, 0) they have no splitting that is linear in k, or one with a coefficient under 0.05 eV Å.", "The remaining notes are on the crystal's structure and ground state.", "The crystal's relaxation moved far from the starting structure.", "Its volume ends 7% smaller and its cell's c ends 7% shorter than in the measured structure from which it began."]}, "run_times": {"this_property": ["r²SCAN single point, 2 runs (54 atoms): 11 s (3×3×3 k-mesh) and 18 s (45 k-points) on 16 vCPUs (AMD EPYC).", "r²SCAN single point with band energies, 3 runs (54 atoms, 3×3×3 k-mesh): from 25 s (bands at 10 k-points) to 58 s (bands at 36 k-points) on 16 vCPUs (AMD EPYC), summing to 1.9 min.", "r²SCAN+SOC single point with band energies (54 atoms, 3×3×3 k-mesh, with a search for the band edges over many further k-points): 2.7 min on 16 vCPUs (AMD EPYC).", "Together these used 81 vCPU-minutes."]}}